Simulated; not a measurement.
{"material": "Ru(0001) on HfO₂(100) (polar orthorhombic hafnia structure)", "family": "metal films on oxides and halides", "design": {"metal": "Ru(0001)", "substrate": "o-HfO2(100)"}, "interface": "Ru(0001) on HfO₂(100) (polar orthorhombic hafnia structure)", "metal_structure": "hcp", "model": "A clean film on a clean face, at 0 K. It is strained to a common cell with at least six of its atoms to a layer, and never to a smaller one or a multiple of that, even where the two lattices match, so it usually meets the face at many different sites. The work of adhesion is the work to part them, or twice the metal's surface energy if that is less. The contact angle follows from it by the Young–Dupré equation.", "method": "r²SCAN+rVV10 with PAW at 450 eV, in the DFT code. The learned potential PET-MAD searched for the face's reconstruction and the film's placing, and DFT relaxed the lowest that it found, with the ceramic's lower half held and the film's outer layers rigid. There is no dipole correction. Each material's crystal and surface energy, and an insulator's band edges, were calculated once beforehand, and aren't among this design's timed runs.", "check_against_measurements": {"summary": "The work of adhesion was compared with published wetting, mostly read at second hand (Harding 1970, Ogino 1973, Li 1992, Gladkikh 2015, and others). Nearly all is of liquid drops, whose works were divided by 0.78, the median ratio of the liquids' measured tensions to the calculated surface energies. On 46 pairs, changes were 0.73 J/m² off, against 0.84 for predicting none, but changes of substrate alone were no better than predicting none, and Fe, Co and Ni on silica came out about 1 J/m² too low. So the least change is supported only for a change of metal. A single contact angle, fitted to all pairs, does better, at 0.60. Pairs that reacted in the laboratory were left out, though some are allowed here, such as Ti on MgO. The angle was not scored, and the height and the barrier are unchecked. Three pairs that were found later, on Y₂O₃ and BaTiO₃, were missed by 0.4 to 0.6 J/m², and leave those figures nearly as they are. Only 16 of the listed crystals were compared, so the rest are unchecked, as are films of Sb, Bi and compounds.", "properties": {"work of adhesion": {"bar": "missed, with an error in a change of 0.73 J/m² where at most 0.45 was allowed, and 73% of signs right where 80% were needed", "least_change_taken_as_resolved": "0.8 J/m²"}}, "failed": {"a work of adhesion's change between two substrates": "an error in a change of 0.68 J/m², against a bar of 0.45 and 0.60 for predicting no change"}}, "known_limit": "The work to part is the strained film's, while the metal's surface energy is the unstrained one. The contact angle, the cap on the work of adhesion and any interface energy therefore mix the two, and may be biased where the strain changes the film's area by over 5%, as it does in this cell. The size of that bias wasn't calculated.", "work_of_adhesion_J_per_m2": 1.76, "work_to_part_J_per_m2": 1.76, "work_to_part_before_sides_relax_J_per_m2": 2.19, "work_to_part_by_PET_MAD_J_per_m2": 1.13, "given_back_as_sides_relax_J_per_m2": {"film": 0.07, "ceramic": 0.35}, "contact_angle_degrees": 117, "metal_surface_energy_J_per_m2": 3.24, "ceramic_surface_energy_mean_of_both_faces_J_per_m2": 1.98, "first_layer_above_highest_ceramic_atom_angstrom": 1.69, "first_layer_to_nearest_ceramic_atom": {"Ru–O": {"least_angstrom": 2.01, "mean_angstrom": 2.34, "film_atoms": 15, "film_atoms_near_the_least": 11, "near_means_within_angstrom": 0.35}, "Ru–Hf": {"least_angstrom": 2.72, "mean_angstrom": 3.11, "film_atoms": 15, "film_atoms_near_the_least": 6, "near_means_within_angstrom": 0.35}}, "in_the_top_angstrom_of_a_cell_of_the_bare_face": "2 O and 1 Hf", "area_angstrom2": 101.3, "film_principal_strains": [0.0561, 0.0158], "angle_as_laid_between_film_shortest_in_plane_bond_and_face_shortest_repeat_degrees": 14.0, "k_mesh": [3, 3, 1], "electron_barrier_with_HSE06_edges_eV": 2.22, "ceramic_HSE06_gap_on_its_mesh_eV": 6.14, "barrier_range_over_the_middle_atoms_eV": 0.31, "barrier_definition": "The bulk's HSE06 conduction edge, lined up on the electrostatic potential at the slab's middle atoms, less the slab's r²SCAN+rVV10 Fermi level. The range is the span of those atoms' line-ups. That span is between single sites of a thin, relaxed slab, and isn't the mean's error. In 173 test designs the innermost atoms alone moved the mean by at most about 0.25 eV.", "bulk_HSE06_and_r2SCAN_edges_seconds_on_16_CPUs": 103, "crystals": ["HfO₂ is indexed in Pca21, with a = 5.230 Å, b = 5.018 Å, c = 5.045 Å, as DFT relaxed it. It started from the Materials Project's entry mp-685097, which PET-MAD relaxed first."], "structure_relaxed_by_PET_MAD": {"cell_angstrom": [[10.036, 0.0, 0.0], [0.0, 10.09, 0.0], [0.0, 0.0, 29.069]], "elements": ["O", "O", "O", "O", "O", "O", "O", "O", "Hf", "Hf", "Hf", "Hf", "Hf", "Hf", "Hf", "Hf", "O", "O", "O", "O", "O", "O", "O", "O", "O", "O", "O", "O", "O", "O", "O", "O", "Hf", "Hf", "Hf", "Hf", "Hf", "Hf", "Hf", "Hf", "O", "O", "O", "O", "O", "O", "O", "O", "O", "O", "O", "O", "O", "O", "O", "O", "Hf", "Hf", "Hf", "Hf", "Hf", "Hf", "Hf", "Hf", "O", "O", "O", "O", "O", "O", "O", "O", "O", "O", "O", "O", "O", "O", "O", "O", "Hf", "Hf", "Hf", "Hf", "Hf", "Hf", "Hf", "Hf", "O", "O", "O", "O", "O", "O", "O", "O", "Ru", "Ru", "Ru", "Ru", "Ru", "Ru", "Ru", "Ru", "Ru", "Ru", "Ru", "Ru", "Ru", "Ru", "Ru", "Ru", "Ru", "Ru", "Ru", "Ru", "Ru", "Ru", "Ru", "Ru", "Ru", "Ru", "Ru", "Ru", "Ru", "Ru", "Ru", "Ru", "Ru", "Ru", "Ru", "Ru", "Ru", "Ru", "Ru", "Ru", "Ru", "Ru", "Ru", "Ru", "Ru", "Ru", "Ru", "Ru", "Ru", "Ru", "Ru", "Ru", "Ru", "Ru", "Ru", "Ru", "Ru", "Ru", "Ru", "Ru"], "positions_angstrom": [[5.047, 1.264, 5.5], [5.047, 6.309, 5.5], [0.029, 1.264, 5.5], [0.029, 6.309, 5.5], [2.472, 3.974, 5.725], [2.472, 9.019, 5.725], [7.49, 3.974, 5.725], [7.49, 9.019, 5.725], [1.206, 2.541, 6.446], [1.206, 7.586, 6.446], [6.223, 2.541, 6.446], [6.223, 7.586, 6.446], [3.811, 5.145, 6.627], [3.811, 0.1, 6.627], [8.829, 5.145, 6.627], [8.829, 0.1, 6.627], [2.745, 1.667, 7.285], [2.745, 6.712, 7.285], [7.763, 1.667, 7.285], [7.763, 6.712, 7.285], [0.121, 3.818, 7.59], [0.121, 8.863, 7.59], [5.139, 3.818, 7.59], [5.139, 8.863, 7.59], [0.131, 1.307, 8.073], [0.131, 6.352, 8.073], [5.148, 1.307, 8.073], [5.148, 6.352, 8.073], [2.789, 4.288, 8.456], [2.789, 9.333, 8.456], [7.807, 4.288, 8.456], [7.807, 9.333, 8.456], [3.814, 2.564, 9.026], [3.814, 7.609, 9.026], [8.832, 2.564, 9.026], [8.832, 7.609, 9.026], [1.154, 5.08, 9.335], [1.154, 0.035, 9.335], [6.172, 5.08, 9.335], [6.172, 0.035, 9.335], [2.147, 1.83, 9.875], [2.147, 6.874, 9.875], [7.165, 1.83, 9.875], [7.165, 6.874, 9.875], [4.814, 3.781, 10.414], [4.814, 8.826, 10.414], [9.832, 3.781, 10.414], [9.832, 8.826, 10.414], [4.814, 1.258, 10.576], [4.814, 6.303, 10.576], [9.832, 1.258, 10.576], [9.832, 6.303, 10.576], [2.168, 4.313, 11.117], [2.171, 9.353, 11.101], [7.177, 4.327, 11.133], [7.171, 9.37, 11.132], [1.151, 2.549, 11.629], [1.157, 7.592, 11.61], [6.166, 2.548, 11.62], [6.178, 7.585, 11.614], [3.837, 5.048, 11.946], [3.835, 0.015, 11.944], [8.86, 5.065, 11.951], [8.839, 0.046, 11.93], [2.753, 1.726, 12.566], [2.763, 6.752, 12.578], [7.788, 1.774, 12.562], [7.824, 6.829, 12.541], [0.121, 3.782, 12.961], [0.104, 8.849, 12.897], [5.15, 3.776, 12.974], [5.174, 8.831, 12.965], [0.089, 1.261, 13.371], [0.145, 6.302, 13.371], [5.097, 1.237, 13.363], [5.157, 6.3, 13.36], [2.761, 4.193, 13.732], [2.759, 9.221, 13.682], [7.85, 4.279, 13.771], [7.857, 9.378, 13.824], [3.781, 2.556, 14.311], [3.802, 7.607, 14.259], [8.775, 2.56, 14.326], [8.822, 7.644, 14.277], [1.208, 5.06, 14.589], [1.154, -0.046, 14.525], [6.231, 5.053, 14.583], [6.2, 0.034, 14.605], [2.419, 1.362, 15.212], [2.607, 6.406, 15.362], [7.082, 1.799, 15.152], [7.385, 6.642, 15.193], [4.974, 3.74, 15.553], [4.966, 8.759, 15.521], [0.086, 3.643, 15.507], [0.321, 8.424, 15.328], [9.388, 1.352, 17.314], [11.341, 3.43, 17.303], [10.643, 6.109, 17.348], [10.041, 8.752, 17.304], [14.088, 2.792, 17.273], [13.311, 5.521, 17.302], [12.698, 8.14, 17.354], [12.157, 0.828, 17.209], [16.838, 1.969, 17.239], [16.0, 4.706, 17.28], [15.366, 7.464, 17.299], [14.783, -0.037, 17.26], [18.801, 4.019, 17.26], [17.976, 6.702, 17.222], [17.44, 9.46, 17.356], [10.544, 0.253, 19.299], [12.521, 2.273, 19.3], [11.839, 4.954, 19.327], [11.167, 7.665, 19.355], [15.194, 1.594, 19.272], [14.48, 4.301, 19.336], [13.863, 6.979, 19.335], [13.177, 9.712, 19.298], [17.874, 0.926, 19.338], [17.2, 3.599, 19.279], [16.52, 6.286, 19.291], [15.858, 8.992, 19.346], [9.83, 2.93, 19.343], [9.113, 5.614, 19.302], [18.534, 8.264, 19.318], [9.377, 1.38, 21.442], [11.385, 3.398, 21.442], [10.716, 6.088, 21.442], [10.046, 8.779, 21.442], [14.061, 2.725, 21.442], [13.392, 5.415, 21.442], [12.723, 8.106, 21.442], [12.054, 0.707, 21.442], [16.737, 2.052, 21.442], [16.068, 4.743, 21.442], [15.399, 7.433, 21.442], [14.73, 0.034, 21.442], [18.744, 4.07, 21.442], [18.075, 6.761, 21.442], [17.406, 9.451, 21.442], [10.492, 0.258, 23.57], [12.5, 2.276, 23.57], [11.831, 4.967, 23.57], [11.162, 7.658, 23.57], [15.176, 1.604, 23.57], [14.507, 4.294, 23.57], [13.838, 6.985, 23.57], [13.169, 9.676, 23.57], [17.852, 0.931, 23.57], [17.183, 3.622, 23.57], [16.514, 6.312, 23.57], [15.845, 9.003, 23.57], [9.824, 2.949, 23.57], [9.154, 5.64, 23.57], [18.521, 8.33, 23.57]]}, "structure_relaxed_by_DFT": {"cell_angstrom": [[10.036, 0.0, 0.0], [0.0, 10.09, 0.0], [0.0, 0.0, 29.069]], "elements": ["O", "O", "O", "O", "O", "O", "O", "O", "Hf", "Hf", "Hf", "Hf", "Hf", "Hf", "Hf", "Hf", "O", "O", "O", "O", "O", "O", "O", "O", "O", "O", "O", "O", "O", "O", "O", "O", "Hf", "Hf", "Hf", "Hf", "Hf", "Hf", "Hf", "Hf", "O", "O", "O", "O", "O", "O", "O", "O", "O", "O", "O", "O", "O", "O", "O", "O", "Hf", "Hf", "Hf", "Hf", "Hf", "Hf", "Hf", "Hf", "O", "O", "O", "O", "O", "O", "O", "O", "O", "O", "O", "O", "O", "O", "O", "O", "Hf", "Hf", "Hf", "Hf", "Hf", "Hf", "Hf", "Hf", "O", "O", "O", "O", "O", "O", "O", "O", "Ru", "Ru", "Ru", "Ru", "Ru", "Ru", "Ru", "Ru", "Ru", "Ru", "Ru", "Ru", "Ru", "Ru", "Ru", "Ru", "Ru", "Ru", "Ru", "Ru", "Ru", "Ru", "Ru", "Ru", "Ru", "Ru", "Ru", "Ru", "Ru", "Ru", "Ru", "Ru", "Ru", "Ru", "Ru", "Ru", "Ru", "Ru", "Ru", "Ru", "Ru", "Ru", "Ru", "Ru", "Ru", "Ru", "Ru", "Ru", "Ru", "Ru", "Ru", "Ru", "Ru", "Ru", "Ru", "Ru", "Ru", "Ru", "Ru", "Ru"], "positions_angstrom": [[5.047, 1.264, 5.5], [5.047, 6.309, 5.5], [0.029, 1.264, 5.5], [0.029, 6.309, 5.5], [2.472, 3.974, 5.725], [2.472, 9.019, 5.725], [7.49, 3.974, 5.725], [7.49, 9.019, 5.725], [1.206, 2.541, 6.446], [1.206, 7.586, 6.446], [6.223, 2.541, 6.446], [6.223, 7.586, 6.446], [3.811, 5.145, 6.627], [3.811, 0.1, 6.627], [8.829, 5.145, 6.627], [8.829, 0.1, 6.627], [2.745, 1.667, 7.285], [2.745, 6.712, 7.285], [7.763, 1.667, 7.285], [7.763, 6.712, 7.285], [0.121, 3.818, 7.59], [0.121, 8.863, 7.59], [5.139, 3.818, 7.59], [5.139, 8.863, 7.59], [0.131, 1.307, 8.073], [0.131, 6.352, 8.073], [5.148, 1.307, 8.073], [5.148, 6.352, 8.073], [2.789, 4.288, 8.456], [2.789, 9.333, 8.456], [7.807, 4.288, 8.456], [7.807, 9.333, 8.456], [3.814, 2.564, 9.026], [3.814, 7.609, 9.026], [8.832, 2.564, 9.026], [8.832, 7.609, 9.026], [1.154, 5.08, 9.335], [1.154, 0.035, 9.335], [6.172, 5.08, 9.335], [6.172, 0.035, 9.335], [2.147, 1.83, 9.875], [2.147, 6.874, 9.875], [7.165, 1.83, 9.875], [7.165, 6.874, 9.875], [4.814, 3.781, 10.414], [4.814, 8.826, 10.414], [9.832, 3.781, 10.414], [9.832, 8.826, 10.414], [4.814, 1.258, 10.576], [4.814, 6.303, 10.576], [9.832, 1.258, 10.576], [9.832, 6.303, 10.576], [2.163, 4.335, 11.094], [2.162, 9.37, 11.082], [7.173, 4.342, 11.116], [7.166, 9.381, 11.104], [1.138, 2.549, 11.657], [1.148, 7.594, 11.638], [6.161, 2.538, 11.649], [6.175, 7.58, 11.638], [3.828, 5.055, 11.965], [3.831, 0.023, 11.97], [8.854, 5.069, 11.981], [8.832, 0.049, 11.937], [2.776, 1.766, 12.532], [2.781, 6.784, 12.554], [7.8, 1.788, 12.537], [7.842, 6.861, 12.52], [0.16, 3.817, 12.947], [0.118, 8.875, 12.883], [5.177, 3.799, 12.957], [5.198, 8.849, 12.946], [0.111, 1.294, 13.306], [0.154, 6.339, 13.349], [5.1, 1.25, 13.326], [5.172, 6.318, 13.324], [2.791, 4.23, 13.72], [2.767, 9.249, 13.669], [7.887, 4.296, 13.752], [7.888, 9.41, 13.786], [3.805, 2.578, 14.303], [3.839, 7.644, 14.249], [8.794, 2.539, 14.36], [8.84, 7.677, 14.302], [1.219, 5.102, 14.568], [1.143, -0.002, 14.502], [6.26, 5.057, 14.537], [6.265, 0.081, 14.606], [2.401, 1.41, 15.159], [2.604, 6.482, 15.332], [6.987, 1.927, 15.06], [7.354, 6.672, 15.132], [4.946, 3.809, 15.525], [4.951, 8.838, 15.472], [0.059, 3.719, 15.452], [0.388, 8.427, 15.301], [9.389, 1.316, 17.188], [11.348, 3.403, 17.218], [10.672, 6.117, 17.262], [10.045, 8.76, 17.248], [14.125, 2.792, 17.21], [13.365, 5.511, 17.225], [12.712, 8.085, 17.276], [12.147, 0.833, 17.167], [16.844, 2.013, 17.168], [16.016, 4.683, 17.215], [15.408, 7.486, 17.212], [14.752, -0.054, 17.202], [18.845, 4.032, 17.187], [18.023, 6.745, 17.151], [17.488, 9.493, 17.243], [10.533, 0.273, 19.231], [12.544, 2.284, 19.227], [11.849, 4.964, 19.233], [11.178, 7.649, 19.278], [15.196, 1.589, 19.211], [14.504, 4.296, 19.269], [13.876, 6.985, 19.244], [13.181, 9.684, 19.221], [17.89, 0.926, 19.244], [17.218, 3.625, 19.215], [16.528, 6.286, 19.211], [15.887, 9.01, 19.255], [9.83, 2.915, 19.254], [9.165, 5.63, 19.225], [18.523, 8.299, 19.252], [9.392, 1.383, 21.306], [11.399, 3.401, 21.306], [10.73, 6.092, 21.306], [10.061, 8.782, 21.306], [14.075, 2.729, 21.306], [13.406, 5.419, 21.306], [12.737, 8.11, 21.306], [12.068, 0.711, 21.306], [16.751, 2.056, 21.306], [16.082, 4.747, 21.306], [15.413, 7.437, 21.306], [14.744, 0.038, 21.306], [18.758, 4.074, 21.306], [18.089, 6.764, 21.306], [17.42, 9.455, 21.306], [10.507, 0.262, 23.434], [12.514, 2.28, 23.434], [11.845, 4.971, 23.434], [11.176, 7.661, 23.434], [15.19, 1.608, 23.434], [14.521, 4.298, 23.434], [13.852, 6.989, 23.434], [13.183, 9.679, 23.434], [17.866, 0.935, 23.434], [17.197, 3.626, 23.434], [16.528, 6.316, 23.434], [15.859, 9.007, 23.434], [9.838, 2.953, 23.434], [9.168, 5.644, 23.434], [18.535, 8.334, 23.434]]}, "run_times": ["search of a film's placings with PET-MAD (156 atoms): 124 s on 16 vCPUs (AMD EPYC).", "r²SCAN+rVV10 relaxation of a slab, 5 runs (60 to 156 atoms): 65 to 904 s each on 16 vCPUs (AMD EPYC, Intel Xeon).", "r²SCAN+rVV10 levels of a slab (156 atoms): 180 s on 16 vCPUs (AMD EPYC)."]}